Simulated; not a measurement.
{"property": "core-level binding energies and their shifts (XPS)", "surface": "bare bixbyite In₂O₃(111)", "species": "HCl (hydrogen chloride), after a reaction on the surface. It is split into Cl (bonded to the surface's In) and H (bonded to the surface's O). Within the adsorbate 1 Cl–H bond opened.", "structure_from": "r²SCAN+rVV10 in our DFT code relaxed it, after a search with a learned potential. That search was for the whole adsorbate and met this product on the way, so other products may lie lower, and the barrier to it wasn't calculated. In that functional it lies at -2.81 eV from the clean slab and the free adsorbate.", "series": ["Core levels of the products of the adsorption of the hydrides of Si, P, S and Cl on bare bixbyite In₂O₃(111), changing the element", "Core levels of the products of the adsorption of the hydrogen halides on bare bixbyite In₂O₃(111), changing the halogen", "Core levels of the products of the adsorption of chlorinating gases on bare bixbyite In₂O₃(111), changing the gas", "Core levels of the products of the adsorption of HCl on bare oxides, changing the oxide", "Core levels of the products of the adsorption of HCl on bixbyite In₂O₃(111), changing how the surface is ended"], "slab": "The slab was cut from the bulk crystal, with 3 trilayers, of which the lowest is held. Its back is bare and relaxed. Here its cell has 72 O, 48 In, Cl and H in all, on 1.78 nm², which makes 0.56 of the added species per nm².", "definition": "A binding energy is the energy that takes one electron out of that atom's core shell, with the other electrons relaxed and the nuclei held, as in the main line of an X-ray photoelectron spectrum (XPS). It counts from the clean face's vacuum level, with the substrate's own lines held where they are on the clean face, as spectra are aligned in practice. A measured spectrum counts from the sample's Fermi level, and so lies several eV lower, so it's the distances between the lines here, the substrate's included, that compare with one. A shift is this line less the other, so that a positive one is a higher binding energy. Its initial-state part is the change in the depth of the shell's Kohn–Sham level without a hole, and its final-state part is the rest, which is negative where the hole is better screened. Satellites, multiplets and vibrations are left out.", "method": "Plane-wave PAW DFT in VASP 6.6.1, in r²SCAN, HSE06 and PBEsol, all on that one structure, with a cutoff of 450 eV, real-space projectors, Gaussian smearing of 0.05 eV, the Γ point, and the Coulomb kernel cut off across the vacuum. The PAW files are O, In_d, Cl_GW and H. Each energy is the difference of two self-consistent total energies, with and without the hole (ΔSCF). The hole is spherical and has no spin, and the rest of the core is frozen. The runs have no spin. The electron leaves the slab. Our own classical correction turns the thin slab, with a hole in every cell, into a thick solid with one hole. It treats the hole as a charge in a layered dielectric (after Komsa and Pasquarello, Phys. Rev. Lett. 110, 095505, 2013), whose permittivity is the slab's own answer to a field in r²SCAN. With a hole the bands' fillings are held, with few or no empty bands, so VASP's warnings of too few bands and of their order are expected. The energy is minimised until a step gains under 3 meV, or for at most 16 steps (twice, if those still gain over 30), in PBEsol from the ground state's orbitals, and then in each other functional from the last one's. That aims at the state which grows out of the ground state, though where the hole pulls an empty level down, electrons can drift into it. Charges are Bader's, from critic2, and count the hole's own. They're only a rough guide to a shift, since a hole makes its atom's basin swell, and the border between two atoms of one element moves easily. So a species' gain of Bader electrons overstates what the hole draws from the slab, most of all where its atom is bonded to the surface. A bond here is a distance within about 0.4 Å of the sum of two covalent radii.", "scale": "The calculation gives only differences, so each functional is made to match one measured line of each element, which no shift depends on: Cl 2p3/2 at 207.39 eV in HCl gas (as given by Beach, 1985); In 3d5/2 at 443.9 eV from the Fermi level in indium (as given by the X-Ray Data Booklet), with HSE06 made to match r²SCAN on InMe3 gas instead; O 1s at 539.9 eV in H2O gas (as given by Ozaki et al., 2016). ", "known_errors": "Our lab check was on OH, water and small molecules on oxides, half of them on TiO₂. r²SCAN missed 14 measured shifts between two lines of one element in one sample by 0.30 eV on average, or 11% of their mean size (HSE06 by 0.31 eV and PBEsol by 0.29 eV), and by 1.1 at most, and had the right sign in 14 of the 14 of 0.2 eV or more. It missed 4 distances between lines of unlike elements by 0.34 eV on average, or 0.16% (HSE06 by 0.26 eV and PBEsol by 0.53 eV), and by 0.5 at most. That met our own marks. It had no case like this one, with such a species on this sort of substrate, so these values' errors may be larger. The scale of In is set in a metallic crystal, and carries over to other materials less well. On such scales r²SCAN's binding energies of gases were off from measurements by -0.1 to +0.1 eV for Sn, -1.2 to -0.3 eV for Ti, -1.1 to -0.3 eV for Cr, +0.3 to +0.4 eV for Fe and +0.2 to +0.9 eV for Co (at most 0.3%), and no other element was tested. A distance between such a line and another element's has that error too, and shifts between like compounds should be surer. On the molecules by which we chose the PAW files, r²SCAN's shifts differed on average from those of all-electron PySCF, whose whole core relaxes, by 0.09 eV for Cl (3%; 7 molecules; 0.03 eV in the final-state part alone), 0.04 eV for In (2%; 3 molecules; 0.08 eV in the final-state part alone) and 0.03 eV for O (2%; 8 molecules; 0.05 eV in the final-state part alone). In tests on a few insulators and semiconductors, a line moved by 0.03 eV on average and 0.16 at most with the holes twice as far apart, at the same coverage (21 holes, in PBEsol); by 0.03 eV on average and 0.10 at most with a thicker slab (9 holes, in PBEsol); by 0.01 eV on average and 0.08 at most with a finer k-mesh (15 holes, in PBEsol); by 0.03 eV on average and 0.13 at most with a cutoff of 600 eV and exact projectors (9 holes, in r²SCAN). Between our thin slabs of one compound, the distance of the substrate's own lines from each other varies by up to about 0.4 eV (0.7 in SrTiO₃). No shift of a surface species from a free molecule was checked against measurements, and such a one also has the error of the face's vacuum level. The lines are for this coverage, and include the field of the species in the other cells. In three PBEsol tests outside metals, a quarter of the coverage moved a line by 0.14 to 0.37 eV, or 14 to 27% of the species' change to the vacuum level. A line also depends on its structure: bonds 0.02 Å shorter moved one molecule's Hf 4f by 0.22 eV.", "substrate": {"about": "Its own lines are of a hole on one atom near the clean slab's middle, which is only 4 Å under its outermost atoms, moved by their initial-state shifts to the mean of that element's atoms there.", "binding_energy_eV": {"In 3d5/2": {"r²SCAN": 449.37, "HSE06": 449.38, "PBEsol": 449.3}, "O 1s": {"r²SCAN": 534.94, "HSE06": 534.9, "PBEsol": 535.11}}, "standard_deviation_of_those_atoms'_levels_in_r²SCAN_eV": {"In": 0.1, "O": 0.14}, "electronic_permittivity_in_the_slab's_middle_in_r²SCAN": 4.5, "change_of_the_vacuum_level_from_the_clean_face's_in_r²SCAN_eV": -0.04}, "lines": [{"line": "Cl 2p3/2", "atom": "Cl1", "which_is": "Cl, bonded to 2 In of the surface", "atoms_like_it_with_itself": 1, "bond_lengths_ang": {"surface In": [2.65, 2.8]}, "height_over_the_clean_face's_outermost_heavy_atom_ang": 0.8, "binding_energy_eV": {"r²SCAN": 203.55, "HSE06": 203.52, "PBEsol": 203.56}, "shifts": [{"from": "free HCl's Cl bonded to H", "eV": {"r²SCAN": -3.84, "HSE06": -3.87, "PBEsol": -3.83}, "initial-state_part_in_r²SCAN_eV": -0.88, "final-state_part_in_r²SCAN_eV": -2.96}], "in_r²SCAN": {"bader_charge_without_and_with_the_hole_e": [-0.68, 0.02], "species'_gain_of_bader_electrons_with_the_hole": 0.29, "correction_for_the_hole's_images_already_included_eV": 1.79}}, {"line": "In 3d5/2", "atom": "In2", "which_is": "surface In bonded to 5 O, and to Cl of the species", "atoms_like_it_with_itself": 2, "bond_lengths_ang": {"O": [2.12, 2.14, 2.15, 2.19, 2.29], "species Cl": [2.65]}, "height_over_the_clean_face's_outermost_heavy_atom_ang": -0.9, "binding_energy_eV": {"r²SCAN": 449.6, "HSE06": 449.61, "PBEsol": 449.53}, "shifts": [{"from": "the substrate's own line", "eV": {"r²SCAN": 0.24, "HSE06": 0.23, "PBEsol": 0.23}, "initial-state_part_in_r²SCAN_eV": 0.09, "final-state_part_in_r²SCAN_eV": 0.15}], "in_r²SCAN": {"bader_charge_without_and_with_the_hole_e": [1.91, 2.33], "range_of_the_like_atoms'_initial-state_shifts_from_this_one_eV": [0.0, 0.11], "correction_for_the_hole's_images_already_included_eV": 1.65}}, {"line": "O 1s", "atom": "O3", "which_is": "surface O bonded to H and 3 In", "atoms_like_it_with_itself": 1, "bond_lengths_ang": {"H": [0.96], "In": [2.28, 2.29, 2.33]}, "height_over_the_clean_face's_outermost_heavy_atom_ang": 0.1, "binding_energy_eV": {"r²SCAN": 537.08, "HSE06": 537.01, "PBEsol": 537.08}, "shifts": [{"from": "the substrate's own line", "eV": {"r²SCAN": 2.14, "HSE06": 2.11, "PBEsol": 1.98}, "initial-state_part_in_r²SCAN_eV": 0.97, "final-state_part_in_r²SCAN_eV": 1.17}], "in_r²SCAN": {"bader_charge_without_and_with_the_hole_e": [-1.32, -0.85], "correction_for_the_hole's_images_already_included_eV": 1.73}}], "agreement_of_the_functionals": {"shifts_whose_sign_they_agree_on": 3, "shifts_whose_sign_they_disagree_on": 0, "their_mean_span": "0.07 eV, or 3% of the shifts' mean size"}, "clean_face's_top_atoms'_binding_energies_in_r²SCAN_eV": ["O bonded to 3 In, 0.0 Å deep: 534.11", "In bonded to 6 O, 0.8 Å deep: 448.85", "In bonded to 6 O, 1.1 Å deep: 449.18", "In bonded to 5 O, 0.9 Å deep: 449.55", "O bonded to 4 In, 1.8 Å deep: 534.76", "O bonded to 3 In, 0.4 Å deep: 534.51", "O bonded to 3 In, 0.5 Å deep: 534.94"], "structure": {"about": "In Å, with z along the outward normal. The atoms with lines are numbered, and the rest of the species and the slab's nearest atoms follow.", "cell_ang": [[14.324, 0.0, 0.0], [-7.162, 12.405, 0.0], [0.0, 0.0, 20.0]], "atoms": ["Cl1 0.00 0.00 0.00", "In2 1.77 0.98 -1.71", "O3 3.48 -0.20 -0.73", "H 3.50 -0.30 0.23", "O -0.06 1.56 -2.61", "O 1.76 3.05 -1.17", "O 1.64 -0.93 -2.68", "O 3.53 1.66 -2.82", "In 5.26 0.83 -1.74", "In 3.40 -2.12 -2.05", "In -1.94 0.81 -1.86", "O 5.12 -1.06 -2.91", "O -1.62 -1.39 -2.35", "In 0.14 -2.46 -2.12", "In -0.17 3.67 -1.73", "In 3.65 3.74 -1.91", "O 6.89 -0.26 -0.88", "O 4.96 -3.30 -1.22", "O 5.27 2.77 -0.86"]}, "run_times": ["the ground state of a slab in VASP, in PBEsol and then r²SCAN and then HSE06, with its answer to a field (122 atoms): 3,324 s on 16 vCPUs (AMD EPYC).", "a core hole of a slab in VASP, in PBEsol and then r²SCAN and then HSE06, 3 runs (122 atoms): 1,644 to 3,124 s each on 16 vCPUs (AMD EPYC, Intel Xeon)."]}